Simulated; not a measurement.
{"property": "how strain changes a hop's barrier", "host": "β-Ga2O3", "formula": "Ga2O3", "defect": "N on a site of O paired with a vacancy of O", "symbol": "N_O–v_O", "method": "Plane-wave PAW DFT, in a supercell of 170 sites with one k-point away from Γ, Gaussian smearing of 0.01 eV and no symmetry, at 0 K and without vibrations, dispersion or spin–orbit coupling. The starts are the lowest form and the highest saddle of the lowest path for long-range travel that a search with elastic bands had found in r²SCAN, without strain and with an older build. That path keeps the vacancy within 4.5 Å of the guest. r²SCAN relaxed the atoms to 0.005 eV/Å without strain, and to 0.01 at each strain of the series. The saddle, to twice those forces, came from a minimum-mode search that tested its curvature and order once but not its ends, and was mostly followed by relaxations across that mode and our own Newton steps along it. HSE06 and PBEsol each moved the atoms again, without strain. Each method has its own lattice and elastic constants, and its cutoff's middle is 570 eV in r²SCAN, 510 eV in HSE06 and 510 eV in PBEsol. Each relaxed cell was searched for lower electronic states. A strained one starts from the unstrained structure and magnetic order, so another form may come lower under strain. Dipoles come from the stress less the perfect supercell's, averaged over the defect's own symmetry. Charged formation energies have Kumagai and Oba's correction, with r²SCAN's static permittivity and its slope in the strain. Their dipoles take the band edge's own slope, in place of the program's estimated offset. A barrier is a plain difference of energies.", "known_error": "This kind missed its check against measurements. The main methods missed five measured migration volumes, all small, by 93% of their mean size on average. Only one was in a host with a gap, germanium, where r²SCAN has the right sign but over twice the size. No saddle's anisotropy was checked. A migration volume can depend on the supercell's size, mostly in oxides and Ge. In r²SCAN a larger supercell changed 13 of 77 migration volumes by over 10% and 0.5 Å³, with a median of 19% among those. Ten of them were among the 32 in oxides, and two among the five in Ge.", "definitions": "Strain and stress are positive in tension. The conventional cell's a lies along x and its b in the plane of x and y, and tensors are listed as xx, yy, zz, yz, xz and xy. The elastic dipole is minus the formation energy's slope in the strain, with the atoms' chemical potentials fixed. The relaxation volume is that energy's slope in the pressure, where 1 Å³ is 6.24 meV/GPa. It's the crystal's change of volume at a fixed number of sites. An atom's listed neighbours are only its nearest, and may leave out bonds that are over about a tenth longer. So these volumes and the series leave out the new site that a vacancy's atom may take elsewhere, which its formation volume and enthalpy would include. A charged defect's values depend on where its electrons go, and have the Fermi level tied to the valence band's top unless they name the conduction band. Where a strain splits either edge, dipoles and slopes take its mean. The barrier is the saddle's energy over the lowest form's, which needn't lie beside it, and leaves out the defect's formation. The migration dipole is the saddle's less the mean over the lowest form's orientations, and a positive migration volume means that pressure raises the barrier. Under biaxial strain the crystal is a film on the named plane with a free face, and under uniaxial stress a bar along the named direction with free sides, both by linear elasticity.", "notes": ["Another form lay within 0.15 eV of the lowest, and could fall below it under strain.", "This charge needn't be the stable one at a given Fermi level.", "Without strain, one such path runs only along one line, or any equivalent one, and the search found none as low that spreads further."], "host_crystal": {"space_group": "C2/m", "a_b_c_Å": {"r²SCAN": [12.256, 3.04, 5.809], "HSE06": [12.279, 3.042, 5.808], "PBEsol": [12.279, 3.047, 5.81]}, "β_in_r²SCAN_degrees": 103.8, "volume_per_atom_Å3": {"r²SCAN": 10.51, "HSE06": 10.53, "PBEsol": 10.56}, "bulk_modulus_GPa": {"r²SCAN": 181, "HSE06": 181, "PBEsol": 168}, "elastic_constants_in_r²SCAN_GPa": {"C11": 243, "C12": 126, "C13": 138, "C15": -20, "C22": 355, "C23": 84, "C25": 13, "C33": 355, "C35": 9, "C44": 55, "C46": 19, "C55": 74, "C66": 99}, "band_gap_eV": {"r²SCAN": 3.02, "HSE06": 4.19, "PBEsol": 2.23}, "gap_under_pressure_meV_per_GPa": {"r²SCAN": 45.0, "HSE06": 46.3, "PBEsol": 45.6}}, "lowest_form": {"charge": 1, "net_spin_μB": 0, "structure_in_r²SCAN": {"point_group_within_0.1_Å": "m", "in_words": "One N has 4 Ga at 1.91 to 1.99 Å, and lies 0.16 Å from a site of O, which in the perfect crystal has 4 neighbours at a mean 2.01 Å. One Ga lies between the sites, with 3 O at 1.80 to 1.81 Å. A site of Ga, which in the perfect crystal has 4 neighbours at a mean 1.84 Å, is empty, with 3 O at 1.83 to 1.96 Å from its middle. A site of O, which in the perfect crystal has 3 neighbours at a mean 1.91 Å, is empty, with 2 Ga at 2.19 to 2.20 Å from its middle.", "nearest_atoms_Å": ["Ga -0.41 0.00 -2.22", "N -0.03 0.00 2.93", "O -1.05 -1.50 -1.46", "O -1.05 1.49 -1.45", "O 1.35 0.00 -2.65", "Ga -1.35 0.00 4.32", "Ga -0.01 1.64 1.91", "Ga 0.01 -1.65 1.92", "Ga 1.79 0.00 3.75"]}, "Bader_charges_and_volumes_in_r²SCAN": "N -1.61 e and 13.3 Å³; Ga +1.94 e and 8.6 Å³; the perfect host's Ga +1.99 e and 7.7 Å³; the perfect host's O -1.33 e and 12.4 Å³", "elastic_dipole_eV": {"r²SCAN": [4.6, 2.0, 6.8, 0.0, -0.3, 0.0], "HSE06": [5.1, 2.0, 7.2, 0.0, -0.2, 0.0], "PBEsol": [4.0, 1.2, 6.4, 0.0, -0.4, 0.0]}, "relaxation_volume_Å3": {"r²SCAN": 3.9, "HSE06": 4.2, "PBEsol": 3.6}, "relaxation_volume_with_the_Fermi_level_at_the_conduction_band_Å3": {"r²SCAN": 11.2, "HSE06": 11.6, "PBEsol": 11.0}}, "saddle": {"charge": 1, "net_spin_μB": 0, "structure_in_r²SCAN": {"point_group_within_0.1_Å": "m", "in_words": "One N lies between the sites, with 3 Ga at 1.88 to 1.97 Å. A site of O, which in the perfect crystal has 4 neighbours at a mean 2.01 Å, is empty, with 1 Ga at 1.90 Å and 3 Ga at 2.09 to 2.29 Å from its middle. A site of O, which in the perfect crystal has 4 neighbours at a mean 2.01 Å, is empty, with 1 Ga at 1.89 Å and 3 Ga at 2.08 to 2.30 Å from its middle. The host's other largest moves are O by 0.43 Å and O by 0.38 Å.", "nearest_atoms_Å": ["N -0.13 -0.01 0.29", "Ga 0.12 0.01 -1.57", "Ga -1.28 1.32 1.17", "Ga -1.29 -1.30 1.17", "Ga 2.12 -1.42 0.59", "Ga 2.15 1.46 0.59", "Ga 0.26 -3.17 -1.71", "Ga 0.24 3.21 -1.70", "O 1.97 0.02 1.81", "O -2.59 0.01 1.15"]}, "Bader_charges_and_volumes_in_r²SCAN": "N -1.58 e and 14.8 Å³", "elastic_dipole_eV": {"r²SCAN": [7.4, -2.9, 6.7, 0.0, 0.8, 0.0], "HSE06": [8.5, -2.5, 7.0, -0.3, 1.0, 0.8], "PBEsol": [5.9, -3.0, 5.9, 0.0, 0.7, 0.0]}, "relaxation_volume_Å3": {"r²SCAN": 3.8, "HSE06": 4.4, "PBEsol": 3.3}, "relaxation_volume_with_the_Fermi_level_at_the_conduction_band_Å3": {"r²SCAN": 11.0, "HSE06": 11.8, "PBEsol": 10.6}}, "hop": {"largest_moves_between_its_ends": "N by (0.0, 3.0, 0.0) Å, Ga by (-0.9, 0.0, 0.6) Å and Ga by (0.9, 0.0, -0.6) Å", "barrier_eV": {"r²SCAN": 2.35, "HSE06": 2.38, "PBEsol": 2.26}, "migration_dipole_eV": {"r²SCAN": [2.8, -4.8, -0.2, 0.0, 1.1, 0.0], "HSE06": [3.5, -4.6, -0.2, -0.3, 1.2, 0.8], "PBEsol": [1.9, -4.2, -0.4, 0.0, 1.2, 0.0]}, "migration_volume_Å3": {"r²SCAN": -0.1, "HSE06": 0.2, "PBEsol": -0.4}, "slopes_of_the_barrier": {"meV_per_%_of_biaxial_strain": {"(0 0 1)": {"r²SCAN": 17, "HSE06": 8, "PBEsol": 18}}, "meV_per_%_of_strain_under_uniaxial_stress": {"[1 0 0]": {"r²SCAN": -47, "HSE06": -53, "PBEsol": -37}}}, "classical_rates_with_an_assumed_prefactor_of_1e13_per_s": {"at_400_°C": {"log10_of_hops_per_s": {"r²SCAN": -4.6, "HSE06": -4.8, "PBEsol": -3.9}, "factor_at_1_GPa_of_pressure": {"r²SCAN": 1.0, "HSE06": 0.98, "PBEsol": 1.0}, "range_of_the_methods_in_decades": 0.9}, "at_1000_°C": {"log10_of_hops_per_s": {"r²SCAN": 3.7, "HSE06": 3.6, "PBEsol": 4.1}, "factor_at_1_GPa_of_pressure": {"r²SCAN": 1.0, "HSE06": 0.99, "PBEsol": 1.0}, "range_of_the_methods_in_decades": 0.5}}}, "agreement_of_the_methods": "Each of the defect's volumes and slopes has 3 methods. Of the 6 that aren't close to zero, they agree on every sign, and their range is a median 20% of the largest size.", "series_in_r²SCAN": {"hydrostatic_pressure": {"volume_change_%": [-1.5, 0.0, 1.5], "pressure_GPa": [2.8, 0.0, -2.63], "lowest_form": {"mean_distance_from_N_to_its_4_nearest_Ga_Å": [1.935, 1.944, 1.954], "mean_distance_from_an_empty_site_of_O_to_its_neighbours_less_any_that_has_left_its_site_Å": [2.181, 2.196, 2.212]}, "saddle": {"mean_distance_from_N_to_its_3_nearest_Ga_Å": [1.925, 1.931, 1.937], "mean_distance_from_an_empty_site_of_O_to_its_neighbours_Å": [2.102, 2.119, 2.135]}, "barrier_eV": [2.341, 2.347, 2.345]}, "biaxial_strain_on_(0 0 1)": {"strain_%": [-2.0, -1.0, 0.0, 1.0, 2.0], "stress_GPa": [-6.97, -3.54, 0.0, 3.55, 7.05], "volume_change_per_unit_strain": 1.37, "lowest_form": {"mean_distance_from_N_to_its_4_nearest_Ga_Å": [1.924, 1.934, 1.944, 1.955, 1.967], "mean_distance_from_an_empty_site_of_O_to_its_neighbours_less_any_that_has_left_its_site_Å": [2.175, 2.186, 2.196, 2.208, 2.219]}, "saddle": {"mean_distance_from_N_to_its_3_nearest_Ga_Å": [1.925, 1.929, 1.931, 1.933, 1.937], "mean_distance_from_an_empty_site_of_O_to_its_neighbours_Å": [2.09, 2.103, 2.119, 2.135, 2.152]}, "barrier_eV": [2.299, 2.326, 2.347, 2.359, 2.355]}, "uniaxial_stress_along_[1 0 0]": {"strain_%": [-1.0, 0.0, 1.0], "stress_GPa": [-1.54, 0.0, 1.56], "volume_change_per_unit_strain": 0.38, "lowest_form": {"mean_distance_from_N_to_its_4_nearest_Ga_Å": [1.943, 1.944, 1.946], "mean_distance_from_an_empty_site_of_O_to_its_neighbours_less_any_that_has_left_its_site_Å": [2.203, 2.196, 2.19]}, "saddle": {"mean_distance_from_N_to_its_3_nearest_Ga_Å": [1.933, 1.931, 1.929], "mean_distance_from_an_empty_site_of_O_to_its_neighbours_Å": [2.113, 2.119, 2.124]}, "barrier_eV": [2.396, 2.347, 2.301]}}, "run_times": ["r²SCAN relaxation and search for lower states of the perfect supercell, in the DFT code (170 atoms): 139 s on 8 vCPUs (AMD EPYC).", "r²SCAN relaxation and search for lower states, in the DFT code (169 atoms): 252 s on 8 vCPUs (AMD EPYC).", "r²SCAN relaxations and searches for lower states under strain of the perfect supercell, in the DFT code, 3 runs (170 atoms): 254 to 506 s each on 8 vCPUs (AMD EPYC).", "r²SCAN relaxations and searches for lower states under strain, in the DFT code (169 atoms): 959 s on 8 vCPUs (AMD EPYC).", "r²SCAN saddle search and search for lower states, in the DFT code (169 atoms): 563 s on 8 vCPUs (AMD EPYC).", "r²SCAN saddle searches and searches for lower states under strain, in the DFT code (169 atoms): 1,042 s on 8 vCPUs (AMD EPYC).", "HSE06 relaxation and search for lower states of the perfect supercell, in the DFT code (170 atoms): 29 s on one H200.", "HSE06 relaxation and search for lower states, in the DFT code (169 atoms): 28 s on one H200.", "HSE06 saddle search and search for lower states, in the DFT code (169 atoms): 39 s on one H200.", "PBEsol relaxation and search for lower states of the perfect supercell, in the DFT code (170 atoms): 99 s on 8 vCPUs (AMD EPYC).", "PBEsol relaxation and search for lower states, in the DFT code (169 atoms): 100 s on 8 vCPUs (AMD EPYC).", "PBEsol saddle search and search for lower states, in the DFT code (169 atoms): 155 s on 8 vCPUs (Intel Xeon)."]}